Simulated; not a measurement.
{"formula": "MnCu8Zn6", "space_group": "R-3", "property": "Bader charges", "method": {"name": "r²SCAN, with Bader's analysis of the density", "program": "our DFT code", "known_error": "In our tests on over 100 crystals, our DFT code's and VASP's mean charges of an element differed by 0.01 e in the median, and by about 0.3 e at most, in perchlorates, where our DFT code's match a calculation with all the electrons."}, "notes": ["A Bader charge is not an oxidation state: in a salt it's usually smaller, and in an alloy it also counts how the atoms share the space.", "Our own script averages the atoms' charges, and gives any maximum of the density on a bond between two like atoms of a non-metal or metalloid to those atoms.", "Electrons between the atoms, as in an electride, count as an atom's unless the density has a maximum there.", "The remaining notes are on the crystal's structure and ground state.", "r²SCAN can give a metal moments that are too large, or that the real one lacks, and can choose the wrong order."], "caution": "The crystal's structure or ground state is in some doubt; see the notes after the results.", "structure": {"cell": {"a": 6.438, "c": 15.952}, "sites": [["Mn", "3a", 0, 0, 0], ["Cu", "6c", 0, 0, 0.4199], ["Cu", "18f", 0.0509, 0.2566, 0.1319], ["Zn", "18f", 0.0063, 0.7673, 0.7151]], "relaxed_in": "r²SCAN", "starting_structure": "a calculated one from the Alexandria database"}, "values": {"mean_charges_e": {"Mn": 0.53, "Cu": -0.12, "Zn": 0.08}, "mean_basin_volumes_Å3": {"Mn": 11.8, "Cu": 12.7, "Zn": 13.0}}, "ground_state": {"method": "r²SCAN", "program": "our DFT code", "energy_above_hull_meV_per_atom": 80, "magnetic_order": "ferromagnetic", "kind_of_order_is_decided_in_this_method": false}, "notes_on_the_results": {"notes": ["The remaining notes are on the crystal's structure and ground state.", "The magnetic order is undecided, since the lowest states are too close to rank with confidence."]}, "run_times": {"this_property": ["Our DFT code, r²SCAN single point with Bader charges (15 atoms, 8×8×8 k-mesh, spin-polarised): 79 s on 16 vCPUs (Intel Xeon)."]}}